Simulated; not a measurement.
{"formula": "Mg2Se3O8", "space_group": "C2/c", "property": "refractive index and optical absorption", "method": {"name": "r²SCAN by independent particles, moved to HSE06's gap, without excitons, local fields, phonons or spin–orbit coupling", "program": "dft", "known_error": "In our tests on 54 crystals with direct gaps over 1.2 eV, it missed the refractive index measured below the gap by 3% on average, while Abbe numbers were about a quarter too high, and absorption near the edge was often only half the measured."}, "notes": ["Local fields, which are strong in a molecule or a molecular ion, would lower the index most along its bonds, and can halve the birefringence.", "Coordinates of k are in the reciprocal axes of the conventional cell.", "The remaining notes are on the crystal's structure and ground state.", "The gap in r²SCAN is typically 20 to 30% too narrow, by our tests."], "caution": "The crystal's structure or ground state is in some doubt; see the notes after the results.", "structure": {"cell": {"a": 12.593, "b": 5.251, "c": 11.558, "beta": 100.65}, "sites": [["Mg", "8f", 0.2355, 0.1637, 0.3567], ["Se", "4e", 0, 0.8831, 0.25], ["Se", "8f", 0.1463, 0.1405, 0.0682], ["O", "8f", 0.0773, 0.0771, 0.344], ["O", "8f", 0.1129, 0.1378, 0.637], ["O", "8f", 0.2035, 0.3171, 0.1875], ["O", "8f", 0.2421, 0.4929, 0.4664]], "relaxed_in": "r²SCAN", "starting_structure": "a guess, made by putting other elements into another crystal's structure, and relaxing or resizing it with learned potentials"}, "values": {"refractive_index_at_long_wavelengths": 1.81, "electronic_permittivity": 3.26, "refractive_index_at_589_nm": 1.84, "refractive_index_at_589_nm_by_polarisation": {"at 48° from a": 1.76, "along b": 1.79, "at 37° from c": 1.96}, "birefringence_at_long_wavelengths": 0.18, "birefringence_at_589_nm": 0.203, "abbe_number": 34, "onset_of_direct_absorption_at_1_per_μm_eV": 5.46, "onset_above_band_gap_eV": 0.02, "onset_of_direct_absorption_at_10_per_μm_eV": 5.48, "direct_absorption_at_589_nm_per_μm": 0, "efficiency_of_an_ideal_solar_cell_0.5_μm_thick_by_direct_absorption_percent": 0.0}, "ground_state": {"method": "r²SCAN", "program": "dft", "energy_above_hull_meV_per_atom": 21, "magnetic_order": "none"}, "notes_on_the_results": {"notes": ["Every transition is moved up by 0.99 eV, which makes the least direct gap 5.46 eV, as in HSE06. That is also its band gap, to within 0.02 eV.", "The transition across r²SCAN's least direct gap, at the zone-boundary point k = (0.5, 0.5, −0.5), is allowed: its Kane energy 2|p|²/m is 1.79 eV, as a mean over polarisations.", "Some polarisation reaches 1 per μm at 5.46 eV, and at 5.73 eV all of them do, a spread of 0.27 eV. The first polarisation lies at 30° from a and the last at 37° from c, 87° apart.", "Up to 12 eV, the mean ε₂, smoothed, has peaks of 2.4 at 6.1 eV and 4.3 at 7.8 eV.", "The onsets share the error of HSE06's gap. In our tests on crystals other than halides to which it gave 4 to 6 eV, HSE06 missed 14 measured band gaps by 0.4 eV on average, nearly always too narrow, and 28 edges of absorption by as much, either way.", "The remaining notes are on the crystal's structure and ground state.", "Learned potentials relaxed some other structures of this formula and put them higher, and DFT didn't calculate them, so one may still be lower."]}, "run_times": {"this_property": ["HSE06 single point with band energies (26 atoms, 16 k-points, bands at 5 k-points): 41 s on 16 vCPUs (AMD EPYC).", "r²SCAN single point with independent-particle optics, 2 runs (26 atoms, 48 k-points): 41 s (1 k-point for the optics, 46 empty bands) and 17 min (80 empty bands) on 4 vCPUs (AMD EPYC).", "Together these used 80 vCPU-minutes."]}}